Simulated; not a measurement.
{"formula": "Ba3CrHf2O9", "space_group": "C2/m", "property": "altermagnetism and spin splitting", "method": {"name": "r²SCAN+U (U = 1 eV on Cr)", "program": "dft", "known_error": "Its classing of a given order agreed with a second analysis for all 137 antiferromagnets in our tests, so it is as sure as the calculated order and structure."}, "notes": ["The values leave out spin–orbit coupling.", "The remaining notes are on the crystal's structure and ground state.", "r²SCAN+U can choose the wrong magnetic order, or give one to a crystal that really has none.", "With a U, an order of the d orbitals can distort a crystal far more than it really does."], "structure": {"cell": {"a": 10.05, "b": 5.754, "c": 7.084, "beta": 90.65}, "sites": [["Ba", "2a", 0, 0, 0], ["Ba", "4i", 0.3328, 0, 0.6629], ["Cr", "2c", 0, 0, 0.5], ["Hf", "4i", 0.3329, 0, 0.1738], ["O", "2b", 0, 0.5, 0], ["O", "4e", 0.25, 0.25, 0], ["O", "4i", 0.1649, 0, 0.3397], ["O", "8j", 0.0779, 0.2379, 0.6578]], "relaxed_in": "r²SCAN+U (U = 1 eV on Cr)", "starting_structure": "a calculated one from the Alexandria database"}, "values": {"is_altermagnet": false, "largest_spin_moment_within_a_sphere_μB": 1.72}, "ground_state": {"method": "r²SCAN+U", "program": "dft", "energy_above_hull_meV_per_atom": 40, "magnetic_order": "antiferromagnetic"}, "notes_on_the_results": {"notes": ["In the calculated order, spins are parallel out to 5.75 Å, and opposed in all of the Cr–Cr pairs at 5.79 Å and in all at 7.08 Å. The real crystal's pattern can be another.", "It isn't an altermagnet, since a translation takes one spin's atoms to the other's, which makes the two spins' bands the same at every k-point. None of the orders that were searched is one.", "The remaining notes are on the crystal's structure and ground state.", "The crystal's relaxation began in space group P-3m1 with 15 atoms in the primitive cell, and didn't keep that symmetry.", "In our tests on oxides of tetravalent or pentavalent Cr, so narrow a gap in r²SCAN with a U was typically a quarter of HSE06's. So it may be several times too narrow, though the only one that we could set against measurement was too wide."]}}